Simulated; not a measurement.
{"step": "SiH2OC(CH3)(CHC(CH3)(O))* → acac* + SiH2*", "abbreviations": {"acac": "acetylacetonate, C5H7O2"}, "face": "Pt(111)", "about": "Part of a network of reactions for the thermal atomic layer deposition of Pt on itself. The slab was cut from the crystal at rev-vdW-DF2's lattice (a = 3.954 Å), and is 6.8 Å thick, with its lowest 50% of atoms held. In rev-vdW-DF2's tests of this slab with Cl, CO and an adatom, a finer k-mesh than the energies' moved an energy of adsorption by up to 0.02 eV (1.5%), a wider cell (where the site was the same) by 0.03 eV (1.7%), and more held layers by 0.04 eV (2.7%), where the percentages are of those energies' mean size.", "method": "Plane-wave PAW DFT in our DFT code. rev-vdW-DF2 made the structures and vibrations, from starts that learned potentials proposed, and r²SCAN+rVV10, optB88-vdW and RPBE are single points on those structures. optB88-vdW is close kin to rev-vdW-DF2, so their agreement shows little, and RPBE has no dispersion, so it binds large fragments too weakly. A star marks what is adsorbed. Each fragment is alone in its cell on a clean face, where a film that grows is crowded and rough. Energies are electronic, with no zero-point energy unless they say so. The slab is Pt76, with its lowest 38 atoms held, in a cell of 1.29 nm² by 25 Å, with a dipole correction. Its k-mesh is 2×2 shifted for structures and 3×3 shifted for energies, which are extrapolated from a Gaussian smearing of 0.2 eV. Each energy had a search for lower electronic states. rev-vdW-DF2's also tested for a magnet, and the other methods have spin only where it found one. Wavenumbers are with the slab held still, so by the reduced mass the stretch of a bond to one of its atoms is too low, by up to about half where that atom is much the lighter. Reactants and products are each at their lowest found, and apart, from runs that aren't among those timed here. Atoms count as bonded within 1.22 times the sum of their covalent radii plus 0.1 Å, and hollows of different stacking aren't told apart.", "search": "The learned potential PET-MAD began 36 scans and 80 guesses with the bonds half made, and refined the lowest. Another learned potential climbed from 32 copies of the lowest tops. DFT tried 3 of the lowest paths, and a lower one may exist. Moves between sites and conformers are taken to be faster than the step. One calculator jumped between all these structures, which is the likely cause of any warning on its trajectory's energy.", "known_errors": ["Against 15 barriers of small molecules on Ru, Rh, Ir and NiAl, derived from measurements (three are those of functionals that match molecular beams, one of them RPBE), the mean absolute error was 0.41 eV (46% of the mean size) in rev-vdW-DF2, 0.50 (55%) in r²SCAN+rVV10, 0.35 (39%) in optB88-vdW and 0.16 (18%) in RPBE. On average rev-vdW-DF2 put the 7 from the gas 0.56 eV (77%) too low, the 5 splittings on the surface 0.29 eV (31%) too low and the 3 recombinations 0.28 eV (22%) too high. In rev-vdW-DF2, 29 differences between them of over 0.2 eV (0.87 on average) were 58% off, and 86% had the right sign. So rev-vdW-DF2 missed our pass mark (0.2 eV and 25%, with differences under 50% off and 85% right in sign). RPBE met it. Trends between faces are barely tested. No measured case had a halogen, a precursor or a large ligand, or was on Mo or a silicide.", "A random 162 steps were searched again on PET-MAD alone, about three times as hard and from another seed. In rev-vdW-DF2 its top was over 0.1 eV lower (about 14% of a typical barrier) in 24, and that much higher in 11. Only 10 of the lower ones were converged saddles that lead to the products, and those were at most 0.5 eV lower.", "As a test of the program alone, VASP made r²SCAN+rVV10 single points on the same structures for 1099 steps of smaller fragments without spin. Its barriers differed from our DFT code's by a mean 0.004 eV (0.6% of their mean size), and by at most 0.03."], "outcome": "The top is a saddle that was converged on DFT's forces, with a negative curvature along its mode. DFT relaxations from its two sides gave the structures before and after it. Those could stop at 0.05 eV/Å, so either may be a shelf and no true minimum.", "top_above_the_reactants_eV": {"rev-vdW-DF2": 0.76, "r²SCAN+rVV10": 0.87, "optB88-vdW": 0.76, "RPBE": 0.44, "range": "0.43 eV, 61% of their mean size (0.11 eV without RPBE)"}, "reaction_energy_eV": {"rev-vdW-DF2": 0.49, "r²SCAN+rVV10": 0.45, "optB88-vdW": 0.58, "RPBE": 0.37, "range": "0.21 eV, 44% of their mean size (0.13 eV without RPBE)", "signs": "agree"}, "rates": {"about": "By transition-state theory, at kT/h over the highest in free energy of the top and the two sides, with no tunnelling, diffusion or count of equivalent paths. Where two fragments meet, a constant is per site, and is to be multiplied by both coverages. The adsorbate's atoms vibrate harmonically on a rigid slab, with imaginary modes and those under 50 cm⁻¹ raised to that, which understates the entropy of what is loosely bound.", "°C": [200, 300, 400], "forward": {"rev-vdW-DF2_zero_point_change_to_the_top_eV": -0.07, "rev-vdW-DF2_prefactor_over_the_top_at_300_°C_per_s": "1.0e+14", "log10_rate_constant_per_s": {"rev-vdW-DF2": [6.6, 7.9, 8.9], "r²SCAN+rVV10": [5.4, 7.0, 8.1], "optB88-vdW": [6.5, 7.9, 8.9], "RPBE": [10.0, 10.7, 11.2], "range": [4.6, 3.7, 3.1], "range_without_RPBE": [1.2, 0.9, 0.8]}}, "backward": {"rev-vdW-DF2_zero_point_change_to_the_top_eV": -0.01, "rev-vdW-DF2_prefactor_over_the_top_at_300_°C_per_s": "4.5e+13", "log10_rate_constant_per_s": {"rev-vdW-DF2": [10.8, 11.3, 11.7], "r²SCAN+rVV10": [9.3, 10.1, 10.6], "optB88-vdW": [11.7, 12.1, 12.4], "RPBE": [13.0, 13.1, 13.1], "range": [3.7, 3.0, 2.5], "range_without_RPBE": [2.4, 2.0, 1.8]}}}, "in_rev-vdW-DF2": {"apart": {"SiH2OC(CH3)(CHC(CH3)(O))*": "O to 1 Pt; C to 1 Pt (×2); Si to 1 Pt", "acac*": "O to 1 Pt (×2); C to 1 Pt (×2)", "SiH2*": "Si to 2 Pt"}, "along_the_path": {"before": {"eV_against_the_top_on_the_structures_mesh": -0.5, "parting_O14–Si15_Å": 1.74, "bonded": "O to 1 Pt; C to 1 Pt; Si to 1 Pt"}, "top": {"eV_against_the_top_on_the_structures_mesh": 0.0, "parting_O14–Si15_Å": 2.27, "bonded": "O to 1 Pt; C to 1 Pt; Si to 3 Pt"}, "after": {"eV_against_the_top_on_the_structures_mesh": -0.06, "parting_O14–Si15_Å": 2.96, "bonded": "O to 1 Pt; C to 1 Pt; Si to 3 Pt"}}, "at_the_top": {"bonds_to_the_slab_Å": {"O6–Pt(s)": [2.23], "C7–Pt(s)": [2.1], "Si15–Pt(s)": [2.3, 2.5, 2.94]}, "own_bonds_Å": {"C1–C5": 1.5, "C5–O6": 1.24, "C5–C7": 1.51, "C7–C9": 1.5, "C9–C10": 1.5, "C9–O14": 1.25, "O14–Si15": 2.27, "Si15–H16": 1.5, "Si15–H17": 1.5}, "bader_charge_e": 0.84, "bader_charges_e": {"C1": -0.0, "C5": 0.89, "O6": -1.05, "C7": -0.1, "C9": 0.9, "C10": -0.01, "O14": -1.16, "Si15": 2.28}, "work_function_eV": {"clean": 5.95, "with_it": 4.74}, "d_band_centre_of_the_bonded_atoms_when_clean_eV": -2.18, "largest_move_of_a_slab_atom_Å": 0.19, "wavenumbers_cm-1": "123i 26 50 84 93 107 113 137 148 158 181 203 254 330 372 396 467 491 555 580 608 654 713 775 875 880 936 936 971 1001 1043 1145 1179 1258 1328 1333 1388 1399 1412 1418 1525 1565 2099 2121 2913 2932 2938 2966 2998 3047 3060", "structure_Å": "C1 0.00 0.00 4.09; H2 -0.59 -0.91 3.87; H3 -0.61 0.62 4.77; H4 0.94 -0.30 4.56; C5 0.25 0.69 2.78; O6 1.37 0.57 2.26; C7 -0.91 1.47 2.21; H8 -1.84 0.90 2.42; C9 -1.08 2.84 2.80; C10 0.14 3.57 3.29; H11 0.37 3.22 4.32; H12 -0.05 4.65 3.33; H13 1.02 3.36 2.66; O14 -2.20 3.35 2.98; Si15 -4.24 3.57 2.02; H16 -4.11 4.91 2.67; H17 -4.80 2.58 2.99; Pt(s) 1.78 0.63 0.07; Pt(s) -0.82 1.72 0.13; Pt(s) -3.35 2.83 0.03; Pt(s) -3.66 5.64 0.01; Pt(s) -5.90 3.94 0.19"}}, "run_times": ["a search for a fragment's poses with the learned potential PET-MAD (93 atoms): 2,184 s on 16 vCPUs (Intel Xeon).", "a search for a step's saddles with the learned potential PET-MAD (93 atoms): 3,904 s on 16 vCPUs (AMD EPYC).", "rev-vdW-DF2 search for a saddle and its ends in our DFT code, with the learned potential PET-MAD choosing the steps, 2 runs (93 atoms): 647 to 2,225 s each on 16 vCPUs (AMD EPYC, Intel Xeon).", "rev-vdW-DF2 relaxation of a slab in our DFT code (76 atoms): 85 s on 16 vCPUs (Intel Xeon).", "rev-vdW-DF2 single point on a slab in our DFT code, with a search for lower electronic states, 3 runs (76 to 93 atoms): 26 to 482 s each on 16 vCPUs (AMD EPYC, Intel Xeon).", "r²SCAN+rVV10 single point on a slab in our DFT code, with a search for lower electronic states, 2 runs (76 to 93 atoms): 201 to 239 s each on 16 vCPUs (AMD EPYC).", "optB88-vdW single point on a slab in our DFT code, with a search for lower electronic states, 2 runs (76 to 93 atoms): 98 to 106 s each on 16 vCPUs (AMD EPYC, Intel Xeon).", "RPBE single point on a slab in our DFT code, with a search for lower electronic states, 2 runs (76 to 93 atoms): 62 to 88 s each on 16 vCPUs (Intel Xeon).", "searches for saddles and their ends with a learned potential, and not DFT (93 atoms): 32 s on one shared H100.", "rev-vdW-DF2 force constants of an adsorbate by finite differences in our DFT code, 3 runs (93 atoms): 657 to 1,331 s each on 16 vCPUs (AMD EPYC, Intel Xeon)."]}